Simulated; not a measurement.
{"formula": "ZrAl2", "space_group": "P6_3/mmc", "property": "relaxed structure and ground state", "method": {"name": "LAK", "program": "VASP 6.6.1", "in_general": "The crystal is relaxed with density functional theory in VASP, a plane-wave PAW code, using LAK, a meta-GGA functional, with spin. DFT starts from a learned potential's guess (PET-MAD or PET-OMat) where that lies near the starting structure, and from the starting structure too where the guess goes far. A few collinear magnetic orders are tried wherever a moment survives, and the relaxation keeps the starting symmetry unless such an order lowers it. All this is at 0 K, for perfectly ordered crystals, without zero-point energy, spin–orbit coupling, a Hubbard U or long-range dispersion forces. VASP gives the energies, forces and stresses, and our own optimiser moves the atoms and the cell, with the stress corrected for the finite cutoff."}, "structure": {"cell": {"a": 5.312, "c": 8.792}, "sites": [["Zr", "4f", "1/3", "2/3", 0.0647], ["Al", "2a", 0, 0, 0], ["Al", "6h", 0.8293, 0.6586, 0.25]], "relaxed_in": "LAK", "starting_structure": "a calculated one from the Materials Project", "before_relaxation": {"space_group": "P6_3/mmc", "cell": {"a": 5.276, "c": 8.739}, "sites": [["Zr", "4f", "1/3", "2/3", 0.0651], ["Al", "2a", 0, 0, 0], ["Al", "6h", 0.8293, 0.6586, 0.25]]}}, "values": {"volume_Å3_per_atom": 17.91, "density_g_per_cm3": 4.49, "formation_energy_eV_per_atom": -0.635, "band_gap_eV": 0.0, "magnetic_order": "none"}, "notes_on_the_results": {"notes": ["Relaxed ZrAl₂: space group P6_3/mmc, 12 atoms in the primitive cell, 17.91 Å³ per atom, 4.49 g/cm³", "Neighbours: Zr has 12 Al (9 at 3.12 and 3 at 3.15 Å) and 4 Zr (1 at 3.26 and 3 at 3.27 Å). Al1 has 6 Al at 2.70 Å and 6 Zr at 3.12 Å [icosahedron]. Al2 has 6 Al (2 at 2.59, 2 at 2.70 and 2 at 2.72 Å) and 6 Zr (4 at 3.12 and 2 at 3.15 Å) [icosahedron].", "Formation energy: −0.635 eV per atom, from hcp Zr (space group P6_3/mmc) and fcc Al (space group Fm-3m).", "Magnetism: no moments. No lower state came from starting with parallel spins. The first, coarse run had moments, which died in the relaxation.", "Band gap (LAK): none, as the valence and conduction bands overlap, by at least 0.26 eV. The density of states at the Fermi level, averaged over about 0.1 eV, is 0.29 per eV per atom."]}, "run_times": {"this_calculation": ["VASP, LAK single point, 4 runs (12 atoms): from 1.7 min (144 k-points, light settings) to 6.0 min (144 k-points, spin-polarised, light settings) on 4 vCPUs (AMD EPYC), summing to 13 min.", "The learned potential PET-OMat, finite-difference Hessian to precondition DFT's relaxation, 3 runs (12 atoms): 10 to 11 s each on 4 vCPUs (AMD EPYC), summing to 32 s.", "VASP, LAK relaxation, 3 runs (12 atoms, 4 steps): from 6.1 min (320 k-points) to 14 min (144 k-points, spin-polarised) on 16 vCPUs (AMD EPYC), summing to 32 min.", "VASP, LAK single point with band energies (12 atoms, 320 k-points, bands at 331 k-points): 10 min on 16 vCPUs (Intel Xeon).", "Together these used 12 vCPU-hours."]}}